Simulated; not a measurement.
{"formula": "La5Au2Ga", "space_group": "I4/mcm", "property": "orbital make-up of the electronic states", "method": {"name": "r²SCAN, with Löwdin's projections of the states", "program": "our DFT code", "known_error": "In our tests on 61 crystals, our DFT code and VASP agreed within 0.05 eV on a centre and 1 point on a share nine times in ten, but another choice of orbitals often changes a share by 10 to 60% of itself, and typically moves a centre by 0.1 eV, or by 0.3 for an early metal's d and 0.7 for a metal's p."}, "notes": ["Our DFT code projects the states on free atoms' orbitals, made orthogonal by Löwdin's method, and our own script averages over energy, so counts and shares are approximate.", "A shell's centre is the mean energy of the middle 80% of its filled states, over all its element's atoms, and its marks are the means around their 10% and 90% points. Its count includes its share of the bonds, so a formally empty shell has one too.", "Energies are from the Fermi level, and states are counted down to −12 eV, or −17 for La 5d, Ga 4s and Ga 4p. A shell may have gaps between its marks, so its centre is a mean and needn't be a level. Weight in a distant band can pull a mark far out, and the centre too.", "Densities of states are of both spins, and are converged to about 5%, except beside narrow peaks and in dips. Those at the Fermi level are averaged over about 0.1 eV, so beside a steep edge they take in its tail.", "The rest of the states lies in shells that aren't named, such as most elements' outer s, or in no orbital, as between the atoms. Most metals' empty p shells aren't projected on, so their neighbours' counts and shares take in part of that weight.", "The d shell of La is wide enough to take in part of the neighbours' states, so its weight in the filled states and at the Fermi level can be too high.", "The f shell of La is empty in the free atom, so its count is mixed in from other states, and its weight in the filled states and at the Fermi level depends much on the projection.", "These states are calculated without spin–orbit coupling, which would split Au 5d."], "caution": "The crystal's structure or ground state is in some doubt; see the notes after the results.", "structure": {"cell": {"a": 8.398, "c": 13.462}, "sites": [["La", "4c", 0, 0, 0], ["La", "16l", 0.1612, 0.6612, 0.149], ["Au", "8h", 0.3682, 0.8682, 0], ["Ga", "4a", 0, 0, 0.25]], "relaxed_in": "r²SCAN", "starting_structure": "a calculated one from the Alexandria database"}, "values": {"filled_shells": {"La 5d": {"electrons_per_atom": 2.2, "centre_eV": -1.56, "lower_mark_eV": -5.2, "upper_mark_eV": -0.2}, "La 4f": {"electrons_per_atom": 0.1, "centre_eV": -1.3, "lower_mark_eV": -5.0, "upper_mark_eV": -0.1}, "Au 5d": {"electrons_per_atom": 9.5, "centre_eV": -5.02, "lower_mark_eV": -5.5, "upper_mark_eV": -4.6}, "Ga 4s": {"electrons_per_atom": 1.2, "centre_eV": -5.73, "lower_mark_eV": -6.1, "upper_mark_eV": -4.6}, "Ga 4p": {"electrons_per_atom": 2.2, "centre_eV": -1.18, "lower_mark_eV": -2.0, "upper_mark_eV": -0.3}}, "states_at_the_fermi_level_per_eV_per_atom": 0.96, "mean_states_per_eV_per_atom_in_ranges_from_the_fermi_level": {"−1.5 to 0 eV": 0.91, "−0.3 to 0 eV": 1.04, "0 to 0.3 eV": 0.97, "0 to 1.5 eV": 1.35}, "shares_at_the_fermi_level_percent": {"La 5d": 66, "Ga 4p": 9, "La 4f": 8, "Au 5d": 2, "Ga 4s": 1, "the rest": 14}, "states_at_the_fermi_level_per_eV_per_atom_of_its_element": {"La 5d": 1.02, "La 4f": 0.13, "Au 5d": 0.091, "Ga 4s": 0.05, "Ga 4p": 0.68}}, "ground_state": {"method": "r²SCAN", "program": "our DFT code", "energy_above_hull_meV_per_atom": 35, "magnetic_order": "ferromagnetic", "kind_of_order_is_decided_in_this_method": false}, "notes_on_the_results": {"notes": ["Within 1.5 eV of the Fermi level the density of states, per eV and atom and averaged over about 0.1 eV, is highest (1.86) at the upper end of that range. Within 1.5 eV of the Fermi level it is lowest (0.71) at the lower end of that range.", "The remaining notes are on the crystal's structure and ground state.", "DFT often gives a metal weak moments that the real one lacks, so this one's may not be real."]}, "run_times": {"this_property": ["Our DFT code, r²SCAN single point with density of states (16 atoms, 6×6×6 k-mesh, 10×10×10 k-mesh for the density of states, spin-polarised): 3.0 min on 16 vCPUs (Intel Xeon)."]}}